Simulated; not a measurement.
{"formula": "MnIrSi", "space_group": "P-62m", "property": "magnetic moments under pressure", "method": {"name": "r²SCAN, from cells of slightly less and more volume with the shape and atoms relaxed, at 0 K", "program": "dft", "known_error": "In our tests of r²SCAN on three strongly magnetic metals, the net moment's fall with pressure was within 12% of the measured one in two of them, but three times too small in YFe₂, and in 29 crystals whose d ln m/d ln V was 1 or more, another meta-GGA found no magnetic order in half, and typically differed by a factor of two in the rest."}, "notes": ["r²SCAN can give V, Cr or Mn moments that are too large, or that the real metal lacks, and may then make it far too soft. In one test, on ten metals in which a third or more of the atoms were of those elements and had at least 1 μB, three bulk moduli were 24 to 43% below the measured ones, and the rest within 18%.", "The values leave out spin–orbit coupling.", "The remaining notes are on the crystal's structure and ground state.", "r²SCAN can give a metal moments that are too large, or that the real one lacks, and can choose the wrong order.", "r²SCAN's large moments on Mn made several metals' volumes over 5% too large in our tests."], "caution": "The crystal's structure or ground state is in some doubt; see the notes after the results.", "values": {"log_moment_slope_with_log_volume": 0.38, "hydrostatic_bulk_modulus_GPa": 198}, "structure": {"cell": {"a": 6.344, "c": 3.624}, "sites": [["Mn", "3f", 0.4094, 0, 0], ["Ir", "3g", 0.741, 0, 0.5], ["Si", "1a", 0, 0, 0], ["Si", "2d", "1/3", "2/3", 0.5]], "relaxed_in": "r²SCAN", "starting_structure": "a calculated one from the Open Quantum Materials Database"}, "ground_state": {"method": "r²SCAN", "program": "dft", "energy_above_hull_meV_per_atom": 36, "magnetic_order": "ferromagnetic"}, "notes_on_the_results": {"notes": ["With 2% less and more volume (steps of 0.02 in ln V), and the shape and atoms relaxed, in the same magnetic order, the pressure changes by +4.13 and −3.78 GPa, which is a bulk modulus of 198 GPa. Each 1% of volume changes a by 0.26% and c by 0.47%.", "The integral of the spin density's size, which is 1.46 μB per atom, changes by −0.78% when squeezed and by +0.75% when stretched, so d ln m/d ln V is 0.38. The net moment changes by −0.017 and +0.015 μB per formula unit.", "The remaining notes are on the crystal's structure and ground state.", "The crystal lies 36 meV per atom above another structure of this formula, one from the Materials Project in space group Pnma."]}, "run_times": {"this_property": ["r²SCAN relaxation in a fixed cell, 5 runs (9 atoms, 896 k-points, spin-polarised): from 24 s (2 steps) to 36 s (3 steps) on 16 vCPUs, summing to 2.4 min."]}}